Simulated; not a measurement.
{"formula": "Hf3Zr2Ge3", "space_group": "P6_3/mcm", "property": "optical response and colour of a metal", "method": {"name": "r²SCAN", "program": "dft", "known_error": "In our tests on 21 metals, its reflectance near 633 nm missed the measured one by 4 percentage points in the median, but by 19 to 28 in copper, TiN and AuAl₂, and in an earlier test by 38 in VN."}, "notes": ["The spectrum is that of independent particles, without local fields or spin–orbit coupling. The free electrons' damping isn't calculated, but taken as 0.1 eV. The transitions between bands are smeared by 0.1 eV, and their lifetimes, which would smooth peaks and dips, are left out.", "A reflectance is a flat surface's at normal incidence, and the colour is that of its mirror reflection in daylight. They and ε are means over polarisations. The film is free-standing and has that mean ε, and the sunlight is AM1.5G. The sphere is far smaller than the wavelength, and a value for a range is a mean over photon energy. The dip is the lowest clear local minimum from 390 to 750 nm, and its place is only rough.", "The lowest plasmon is taken as the first energy at which ε₁ rises through zero with an ε₂ under 2, or under 5 if that zero is sharp. The strongest peak of energy loss can lie far higher. Over 8 eV ε₁ often grazes zero, so the plasmon can be many eV wide, and another zero could have counted. Its energy hasn't been tested against measurement."], "values": {"unscreened_plasma_energy_of_free_electrons_eV": 2.89, "least_unscreened_plasma_energy_over_polarisations_eV": 2.48, "polarisation_of_plasmon_and_onset": "along c", "lowest_plasmon_eV": 18.35, "interband_onset_eV": null, "reflectance_percent": {"450 nm": 50, "550 nm": 53, "633 nm": 52, "650 nm": 51}, "permittivity_at_633_nm": {"ε1": 9.4, "ε2": 23}, "dip_in_reflectance": {"wavelength_nm": 720, "reflectance_percent": 49}, "interband_ε2": {"0.5 eV": 44, "0.75 eV": 34, "1 eV": 25, "1.25 eV": 20, "1.5 eV": 20, "2 eV": 24, "3 eV": 15, "5 eV": 11}, "colour_CIELAB": {"L*": 77, "a*": 0, "b*": 3, "C*": 3}, "sunlight_absorbed_by_an_opaque_piece_percent": 48, "daylight_through_a_10_nm_film_percent": 21, "width_of_hyperbolic_range_eV": 0.0, "absorption_of_a_small_sphere_in_water_um2_per_um3": {"400 to 700 nm": 13, "700 to 1350 nm": 5.1}, "mean_interband_ε2_from_800_to_2500_nm": 27}, "structure": {"cell": {"a": 8.009, "c": 5.561}, "sites": [["Hf", "6g", 0.2531, 0, 0.25], ["Zr", "4d", "1/3", "2/3", 0], ["Ge", "6g", 0.6131, 0, 0.25]], "relaxed_in": "r²SCAN", "starting_structure": "a calculated one, made by putting other elements into a structure from the Materials Project or the Crystallography Open Database and relaxing it with the learned potential PET-OMat"}, "ground_state": {"method": "r²SCAN", "program": "dft", "energy_above_hull_meV_per_atom": 27, "magnetic_order": "none"}, "notes_on_the_results": {"notes": ["The free electrons' plasma energy is 2.89 eV (2.5 across c and 3.6 along c). The plasmon is given for light polarised along c, where the crystal conducts best. That polarisation's ε₁ first rises through zero at 1.21 eV, but with an ε₂ of 20 that is too damped to count as a plasmon. The lowest zero that is sharp, or has little loss, is the plasmon at 18.35 eV.", "Up to 8 eV, the mean ε₂ of the transitions between bands has a local peak of 12 at 5.8 eV. For light polarised along c, the ε₂ of the transitions between bands is already over 1 at 0.3 eV, the lowest energy that is looked at, so no onset is given. A clear window, in which it stays under 1 just above the plasmon, is looked for only where the plasmon lies under 5 eV.", "The absorption of a small sphere of it in water has no strong, clear peak between 0.5 and 5 eV, but rises to 39 μm² per μm³ by 5 eV. The sphere's plasmon needs ε₁ near −3.5 and a small ε₂.", "From 2.75 eV to 3.73 eV, ε₁ is negative for one polarisation and positive for another, and that is the widest of several such stretches. But to count as hyperbolic it has to be larger in size than ε₂ in both, and no such range is 0.05 eV wide. Within that stretch it comes nearest at 2.90 eV, where ε is 1.8 + 16i across c and −1.9 + 17i along c."]}, "run_times": {"this_property": ["r²SCAN single point with independent-particle optics (16 atoms, 288 k-points, 285 bands, k·p interpolation between the k-points): 4.1 min on 4 vCPUs (Intel Xeon)."]}}